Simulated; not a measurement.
{"formula": "MnRhSe4", "space_group": "P2/m", "property": "relaxed structure and formation energy", "method": {"name": "r²SCAN+rVV10", "program": "dft", "known_error": "On layered crystals in our tests, it missed measured formation enthalpies by 0.08 eV per atom and volumes by 1.9% on average. Its competing phases and elements may have used any of our builds. Put on one zero, their energies agreed within 0.13 meV per atom in nine of ten, but about one magnetic run in fifty ended in another state."}, "notes": ["A learned potential took the relaxation's first steps, and DFT finished it. No distortion of lower symmetry was looked for, except any that an order of spins or orbitals brings, so the crystal may be unstable against one.", "The hull is built from a list of measured and predicted phases of these elements, in the same method. Most of those were relaxed by a learned potential and then loosely by DFT, which in a few left the potential's cell as it was.", "In our tests the cohesive energies of 22 transition metals missed by 0.4 eV per atom on average, and a compound carries its elements' errors in proportion.", "The states at the Fermi level are averaged over about 0.1 eV.", "A label such as Se1 counts that element's sites, in the structure's order.", "The formation energy is relative to antiferromagnetic δ-Mn (lower in r²SCAN+rVV10 than its usual form), fcc Rh and trigonal Se.", "Our list of phases has no other structure of this formula, so none was compared.", "Without a U, r²SCAN+rVV10 can turn an insulating sulfide or selenide with moments into a metal, as r²SCAN did GaV₄S₈ in our tests, though most such metals had no gap in HSE06 either.", "r²SCAN+rVV10 can give a metal moments that are too large, or that the real one lacks, and can choose the wrong order."], "structure": {"cell": {"a": 5.287, "b": 3.647, "c": 6.198, "beta": 90.08}, "sites": [["Mn", "1a", 0, 0, 0], ["Rh", "1f", 0, 0.5, 0.5], ["Se", "2m", 0.2552, 0, 0.6623], ["Se", "2n", 0.2531, 0.5, 0.1631]], "relaxed_in": "r²SCAN+rVV10", "before_relaxation": {"source": "a calculated one from the Alexandria database", "space_group": "P2/m", "cell": {"a": 5.422, "b": 3.669, "c": 6.195, "beta": 90.36}, "sites": [["Mn", "1a", 0, 0, 0], ["Rh", "1f", 0, 0.5, 0.5], ["Se", "2m", 0.2513, 0, 0.6662], ["Se", "2n", 0.2509, 0.5, 0.1607]]}}, "values": {"formation_energy_eV_per_atom": -0.559, "energy_above_hull_meV_per_atom": 52, "cohesive_energy_eV_per_atom": 3.91, "band_gap_eV": 0.0, "states_at_fermi_level_per_eV_per_atom": 0.42, "unenhanced_sommerfeld_coefficient_mJ_per_K2_per_mol_of_atoms": 0.99, "density_g_per_cm3": 6.58, "volume_Å3_per_atom": 19.92, "magnetic_order": "antiferromagnetic", "kind_of_order_is_decided_in_this_method": true, "net_moment_μB_per_formula_unit": 0.0, "dimensions_of_bonding": 2, "is_polar": false, "nearest_neighbours_Å": {"Mn–Se": 2.48, "Rh–Se": 2.48}, "neighbours": {"Mn": "6 Se (4 at 2.48 and 2 at 2.49 Å) [MnSe₆ octahedron, angles 85 to 95°]", "Rh": "6 Se at 2.48 Å [RhSe₆ octahedron, angles 85 to 95°]", "Se1": "2 Rh at 2.48 Å and 1 Mn at 2.49 Å", "Se2": "2 Mn at 2.48 Å and 1 Rh at 2.48 Å"}, "shortest_distances_of_other_pairs_Å": {"Mn–Rh": 3.6, "Mn–Mn": 3.65, "Rh–Rh": 3.65}, "lowest_mixture_of_other_formulas": [{"formula": "Rh3Se8", "space_group": "R-3", "share_of_atoms": 0.611, "formation_energy_eV_per_atom": -0.474, "structure_is_from": "the Materials Project"}, {"formula": "MnSe", "space_group": "P6_3/mmc", "share_of_atoms": 0.222, "formation_energy_eV_per_atom": -0.93, "structure_is_from": "the Materials Project"}, {"formula": "MnSe2", "space_group": "P-3m1", "share_of_atoms": 0.167, "formation_energy_eV_per_atom": -0.685, "structure_is_by_analogy": true}], "energy_above_that_mixture_meV_per_atom": 52}, "notes_on_the_results": {"notes": ["Through its 6 Se, Mn shares edges with 2 Mn and 4 Rh. Through its 6 Se, Rh shares edges with 4 Mn and 2 Rh.", "The strongest bonds, judged by their lengths, form layers, and the shortest contact between those is Se–Se at 3.28 Å.", "The MnSe₂ in the mixture lies 50 meV per atom below a measured form, which is in space group Pa-3 (COD 1010097)."]}, "run_times": {"relaxation_and_ground_state": ["The learned potential PET-OMat, first guess at the structure, which DFT may not use (6 atoms): 9 s on 4 vCPUs (AMD EPYC).", "r²SCAN+rVV10 single point (6 atoms, 80 k-points, spin-polarised): 10 s on 4 vCPUs (AMD EPYC).", "r²SCAN+rVV10 single point, 13 runs (spin-polarised, light settings): from 7 s (6 atoms, 384 k-points) to 29 s (24 atoms, 96 k-points) on 16 vCPUs, summing to 3.4 min.", "r²SCAN+rVV10 relaxation, 3 runs (spin-polarised): from 21 s (6 atoms, 320 k-points, 7 steps) to 48 s (12 atoms, 360 k-points, 5 steps) on 16 vCPUs (AMD EPYC), summing to 1.8 min.", "r²SCAN+rVV10 single point with band energies (12 atoms, 360 k-points, bands at 263 k-points, spin-polarised): 62 s on 16 vCPUs (AMD EPYC).", "Together these used 1.7 vCPU-hours."]}}